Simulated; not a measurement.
{"formula": "Ba2La2NiTe2O12", "space_group": "R-3", "property": "Bader charges", "method": {"name": "r²SCAN+U (U = 2.4 eV on Ni), with Bader's analysis of the density", "program": "our DFT code", "known_error": "In our tests on over 100 crystals, our DFT code's and VASP's mean charges of an element differed by 0.01 e in the median, and by about 0.3 e at most, in perchlorates, where our DFT code's match a calculation with all the electrons."}, "notes": ["A Bader charge is not an oxidation state: in a salt it's usually smaller, and in an alloy it also counts how the atoms share the space.", "Our own script averages the atoms' charges, and gives any maximum of the density on a bond between two like atoms of a non-metal or metalloid to those atoms.", "The values leave out spin–orbit coupling.", "The remaining notes are on the crystal's structure and ground state.", "In our tests on oxides of divalent Mn or Ni, the gap in r²SCAN with a U was mostly too narrow, by up to 1.8 eV.", "r²SCAN+U can choose the wrong magnetic order, or give one to a crystal that really has none."], "values": {"mean_charges_e": {"Ba": 1.63, "La": 2.2, "Ni": 1.38, "Te": 3.39, "O": -1.32}, "mean_basin_volumes_Å3": {"Ba": 22.3, "La": 17.4, "Ni": 9.0, "Te": 8.5, "O": 12.9}}, "structure": {"cell": {"a": 5.701, "c": 27.694}, "sites": [["Ba", "6c", 0, 0, 0.1361], ["La", "6c", 0, 0, 0.2896], ["Ni", "3a", 0, 0, 0], ["Te", "6c", 0, 0, 0.4147], ["O", "18f", -0.0033, 0.4608, 0.8846], ["O", "18f", 0.0271, 0.5727, 0.296]], "relaxed_in": "r²SCAN+U (U = 2.4 eV on Ni)", "starting_structure": "a calculated one from the Open Quantum Materials Database"}, "ground_state": {"method": "r²SCAN+U", "program": "our DFT code", "energy_above_hull_meV_per_atom": 0, "magnetic_order": "antiferromagnetic"}, "run_times": {"this_property": ["Our DFT code, r²SCAN+U single point with Bader charges (38 atoms, 100 k-points, spin-polarised): 98 s on 16 vCPUs (AMD EPYC)."]}}